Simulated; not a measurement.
{"formula": "SrEuVO2Br2", "space_group": "I4mm", "property": "refractive index and optical absorption", "method": {"name": "r²SCAN+U by independent particles, moved to HSE06's gap, without excitons, local fields, phonons or spin–orbit coupling", "program": "dft", "known_error": "We have no test on magnets, and in our tests on 54 other crystals with direct gaps over 1.2 eV, it missed the refractive index measured below the gap by 3% on average."}, "notes": ["HSE06 can hold up moments and open a false gap in a compound that is really a metal, as many with one d electron or a mixed valence are.", "The onsets share the error of HSE06's gap. In our tests on three rock-salt chalcogenides of divalent europium, HSE06's gap was 1 to 1.5 eV narrower than the measured one, and we have no test on its other compounds.", "The remaining notes are on the crystal's structure and ground state.", "r²SCAN can make the volume of a compound of divalent Eu 5% too small.", "r²SCAN puts europium's filled 4f states too high, so the real gap may be much wider than r²SCAN's.", "r²SCAN+U can choose the wrong magnetic order, or give one to a crystal that really has none."], "caution": "Some of these results are doubtful; see the notes after them.", "values": {"refractive_index_at_long_wavelengths": 2.02, "electronic_permittivity": 4.07, "refractive_index_at_589_nm": 2.1, "refractive_index_at_589_nm_by_polarisation": {"across c": 2.1, "along c": 2.11}, "birefringence_at_long_wavelengths": 0.001, "birefringence_at_589_nm": 0.013, "abbe_number": null, "onset_of_direct_absorption_at_1_per_μm_eV": 2.59, "onset_above_band_gap_eV": 0.62, "onset_of_direct_absorption_at_10_per_μm_eV": 3.9, "direct_absorption_at_589_nm_per_μm": 0, "efficiency_of_an_ideal_solar_cell_0.5_μm_thick_by_direct_absorption_percent": 7.9}, "structure": {"cell": {"a": 4.167, "c": 16.037}, "sites": [["Sr", "2a", 0, 0, 0], ["Eu", "2a", 0, 0, 0.1964], ["V", "2a", 0, 0, 0.6], ["O", "4b", 0, 0.5, 0.0995], ["Br", "2a", 0, 0, 0.4241], ["Br", "2a", 0, 0, 0.773]], "relaxed_in": "r²SCAN+U (U = 1 eV on V)", "starting_structure": "a calculated one from the Open Quantum Materials Database"}, "ground_state": {"method": "r²SCAN+U", "program": "dft", "energy_above_hull_meV_per_atom": 102, "magnetic_order": "ferrimagnetic", "kind_of_order_is_decided_in_this_method": false}, "notes_on_the_results": {"notes": ["Every transition is moved up by 1.46 eV, which makes the least direct gap 2.39 eV, as in HSE06. The band gap in HSE06 is 1.97 eV, and without phonons nothing is absorbed between the two.", "The transition across r²SCAN+U's least direct gap is forbidden or nearly so: its Kane energy 2|p|²/m is under 0.01 eV. No transition at that point up to 3.0 eV higher has a mean Kane energy of 1 eV.", "The polarisations' onsets lie close together: their spread, from where one reaches 1 per μm to where all do, is 0.01 eV.", "Up to 9 eV, the mean ε₂, smoothed by 0.1 eV, has peaks of 0.78 at 2.8 eV, 1.8 at 5.5 eV and 2.0 at 7.0 eV.", "The mean index rises by 0.1463 from 656 to 486 nm, for an Abbe number of 7.5, which doesn't count, since the crystal absorbs at or near those wavelengths.", "Sunlight (AM1.5G) offers 15.3 mA/cm² above the band gap of 1.97 eV, of which a film 500 nm thick on a mirror, with no reflection at its front, absorbs 5.2 by direct transitions. With only the radiative loss of a perfect absorber with that gap, a film's efficiency would be 7.9%. With so indirect a gap a real film also absorbs with a phonon's help, as silicon does, and could be far more efficient. That is as uncertain as the absorption near the edge.", "The shift exceeds the gap that it corrects, so the strength of the absorption near the edge is uncertain. Where that absorption is strong, the index is uncertain too, even at long wavelengths. In a magnet one shift for all transitions is crude, and those within an ion's own shell, which colour many such crystals, are missing. Its magnetic order, with its orbitals, has less symmetry than the given structure, and so adds to any difference between polarisations. Domains, or warmth, would average that part out. r²SCAN+U misplaces the f levels of Eu, so the transitions from or to them are unreliable.", "The remaining notes are on the crystal's structure and ground state.", "The lowest calculated mixture of competing phases rests on the fitted energy of V, with which that metal's compounds are usually off by 0.1 eV for each of its atoms, and seldom by over 0.3. Alloys and other metal-rich compounds of V are left out in r²SCAN+U, and one of them might lower the mixture.", "Going by its formulas, the lowest mixture of competing phases holds more trivalent Eu than the crystal does. r²SCAN binds that ion too weakly, and so puts the crystal too low against that mixture.", "The magnetic order is undecided, since the lowest states are too close to rank with confidence.", "The gap depends on the order: in r²SCAN+U and on the same k-points, another state, with opposed spins and no net moment, has a gap that is 0.14 eV wider.", "The magnetic order is in doubt, since the runs that ranked the orders may have filled the orbitals differently."]}, "run_times": {"this_property": ["HSE06 single point with band energies (14 atoms, 36 k-points, bands at 4 k-points, spin-polarised): 48 s on 16 vCPUs (AMD EPYC).", "r²SCAN+U single point with independent-particle optics (14 atoms, 160 k-points, 80-point k-mesh for the optics, 171 bands, k·p interpolation between the k-points, spin-polarised): 49 s on 16 vCPUs (AMD EPYC).", "r²SCAN+U single point with independent-particle optics (14 atoms, 160 k-points, 1 k-point for the optics, 64 empty bands, spin-polarised): 60 s on 16 vCPUs (AMD EPYC).", "Together these used 42 vCPU-minutes."]}}